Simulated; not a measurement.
{"formula": "BaSrSi", "space_group": "Pnma", "property": "vacancy", "of": {"defect": "Sr vacancy", "charge": 0}, "method": {"name": "r²SCAN supercell, relaxed in a fixed cell", "program": "dft", "known_error": "In 25 pure metals the vacancy's energy was 0.3 eV from the measured one on average and up to 1.1 eV off, and five vacancies other than O's in compounds with a gap were 0.2 to 1.1 eV too low; no alloy or metallic compound was checked, and of magnetic compounds only two oxides, whose O vacancies were 0.3 and 0.9 eV too high."}, "notes": ["It is in a supercell of 72 atoms that repeats every 12.9 Å.", "In the compound the chemical potential of Sr is at most its element's, and wherever it is lower, the vacancy costs less by as much.", "This functional tends to spread holes that may really be localised, with a distortion and a deep level, and no starting structure was made to localise a single one.", "Only the neutral defect was calculated, though in a crystal with a gap a charged one may cost less."], "caution": "Some of these results are doubtful; see the notes after them.", "structure": {"cell": {"a": 8.598, "b": 5.25, "c": 9.614}, "sites": [["Ba", "4c", 0.0259, 0.25, 0.1754], ["Sr", "4c", 0.1447, 0.25, 0.579], ["Si", "4c", 0.2671, 0.25, 0.8971]], "relaxed_in": "r²SCAN", "starting_structure": "a calculated one from the Alexandria database"}, "values": {"formation_energy_with_its_atom_put_in_its_element_eV": 1.82, "the_same_with_no_atom_moved_eV": 2.7, "element_as": "fcc Sr (space group Fm-3m, ferromagnetic in r²SCAN, unlike the real metal; the moments lower that metal by about 8 meV per Sr atom)", "change_of_net_moment_muB": null}, "ground_state": {"method": "r²SCAN", "program": "dft", "energy_above_hull_meV_per_atom": 0, "magnetic_order": "none"}, "notes_on_the_results": {"notes": ["Relaxing moves the nearest atoms: 4 Si by 0.19 Å outwards on average; 2 Ba by 0.37 Å inwards.", "It has no moment. A state with 1.0 μB lies 0.02 eV lower in this cell. It was set aside, since it lies higher once each has its estimated correction for band filling. That estimate is rough for such a vacancy, so its moment is unsure. The crystal's gap in r²SCAN is 0.16 eV, and the vacancy leaves 2.0 holes in the valence band or near it. Electrons or holes crowd the band of so small a cell, and an estimate of that, 0.50 eV, has been taken off the energy. Even so, the vacancy's energy can lie 0.5 eV from a lone one's.", "A learned potential (PET-OMat) gave DFT its first guess, and found no other low minimum by pushing the atoms around this vacancy. From the undistorted crystal, DFT reached the same energy.", "The remaining notes are on the crystal's structure and ground state.", "Learned potentials relaxed some other structures of this formula and put them higher, and DFT didn't calculate them, so one may still be lower.", "In r²SCAN, a gap as narrow as this crystal's is often half the real one, or less."]}, "run_times": {"this_property": ["The learned potential PET-OMat, relaxations of a supercell with a vacancy (71 atoms, 1 defect position): 44 s on 16 vCPUs (AMD EPYC).", "r²SCAN relaxation in a fixed cell, 5 runs (4 k-points): from 36 s (71 atoms, 4 steps) to 2.3 min (71 atoms, spin-polarised, 5 steps) on 16 vCPUs (Intel Xeon), summing to 6.9 min.", "r²SCAN single point, 6 runs (71 atoms): from 46 s (4 k-points) to 86 s (16 k-points) on 16 vCPUs (Intel Xeon), summing to 7.0 min.", "r²SCAN single point, 2 runs (12 atoms): 14 s (24 k-points) and 15 s (96 k-points) on 4 vCPUs (Intel Xeon).", "Together these used 3.9 vCPU-hours.", "Its runs, timed or not, include those on the perfect crystal, but not any shared ones behind its element's energy."]}}